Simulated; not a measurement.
{"formula": "NaLiScCl5", "space_group": "C2/c", "property": "electric field gradients and quadrupole couplings", "method": {"name": "r²SCAN+rVV10", "program": "dft", "known_error": "In our tests on 74 crystals, 83 quadrupole couplings of various elements lay typically 10% from the measured ones, and within 25% four times in five, though small ones can be far off."}, "notes": ["The gradients are for atoms at rest. Vzz is the tensor's principal value of largest size. A coupling is the size of eQVzz/h, for the isotope's tabulated quadrupole moment Q (Stone, IAEA, INDC(NDS)-0833, 2021). A site's number counts its element's sites in the structure's order.", "The remaining notes are on the crystal's structure and ground state.", "The gap of a halide in r²SCAN+rVV10 is typically 25 to 35% too narrow, by our tests."], "structure": {"cell": {"a": 7.798, "b": 11.463, "c": 9.161, "beta": 111.29}, "sites": [["Na", "4e", 0, 0.3824, 0.25], ["Li", "4e", 0, 0.6966, 0.25], ["Sc", "4a", 0, 0, 0], ["Cl", "4e", 0, 0.092, 0.25], ["Cl", "8f", 0.1433, 0.1833, 0.6283], ["Cl", "8f", 0.1839, 0.4265, 0.9512]], "relaxed_in": "r²SCAN+rVV10", "starting_structure": "a calculated one from the Alexandria database"}, "values": {"sites": {"Na": {"Vzz_1e21_V_per_m2": -1.16, "asymmetry": 0.69, "isotope": "23Na", "quadrupole_coupling_size_MHz": 2.93, "highest_NQR_line_MHz": 1.58}, "Li": {"Vzz_1e21_V_per_m2": 0.034, "asymmetry": 0.11, "isotope": "7Li", "quadrupole_coupling_size_MHz": 0.033, "highest_NQR_line_MHz": 0.016}, "Sc": {"Vzz_1e21_V_per_m2": 1.8, "asymmetry": 0.58, "isotope": "45Sc", "quadrupole_coupling_size_MHz": 9.56, "highest_NQR_line_MHz": 1.98}, "Cl1": {"Vzz_1e21_V_per_m2": 7.53, "asymmetry": 0.67, "Vzz_axis": "along c", "isotope": "35Cl", "quadrupole_coupling_size_MHz": 14.9, "highest_NQR_line_MHz": 7.98}, "Cl2": {"Vzz_1e21_V_per_m2": 4.98, "asymmetry": 0.58, "Vzz_axis": "towards a neighbouring Sc", "isotope": "35Cl", "quadrupole_coupling_size_MHz": 9.85, "highest_NQR_line_MHz": 5.19}, "Cl3": {"Vzz_1e21_V_per_m2": 5.15, "asymmetry": 0.2, "Vzz_axis": "towards a neighbouring Sc", "isotope": "35Cl", "quadrupole_coupling_size_MHz": 10.2, "highest_NQR_line_MHz": 5.12}}}, "ground_state": {"method": "r²SCAN+rVV10", "program": "dft", "energy_above_hull_meV_per_atom": 38, "magnetic_order": "none"}, "notes_on_the_results": {"notes": ["By Löwdin's projections, Cl1's p orbital along the axis of Vzz holds 1.75 electrons, and the two across it 1.88 each on average; Cl2's p orbital along the axis of Vzz holds 1.81 electrons, and the two across it 1.91 each on average; Cl3's p orbital along the axis of Vzz holds 1.81 electrons, and the two across it 1.91 each on average. These counts move charge from anions to cations, so they compare only between sites with like neighbours, and to about 0.03 electron. In our tests an imbalance of under 0.2 electron followed the gradient poorly."]}, "run_times": {"this_property": ["r²SCAN+rVV10 single point with electric field gradients (16 atoms, 96 k-points): 11 s on 16 vCPUs (Intel Xeon).", "r²SCAN+rVV10 single point (16 atoms, 96 k-points): 15 s on 16 vCPUs (Intel Xeon).", "Together these used 6.9 vCPU-minutes."]}}